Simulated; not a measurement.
{"formula": "ZrSb2", "space_group": "Pnnm", "property": "Mössbauer parameters", "of": {"nucleus": "121Sb"}, "method": {"name": "r²SCAN", "program": "dft", "known_error": "In our tests its isomer shifts missed 16 measured ones by 0.5 mm/s on average, and its quadrupole couplings missed 83 measured ones of various elements, three of them Sb's, by 10% in the median."}, "notes": ["The parameters are for atoms at rest. Velocities are for the γ ray of 37.13 keV. The coupling is eQVzz, for the ground level's tabulated quadrupole moment Q of −543 mb (Stone, IAEA, INDC(NDS)-0833, 2021). A site's number counts its element's sites in the structure's order.", "The isomer shift is against InSb, from the density at the nucleus by a straight line that is fitted to the measured shifts of 16 sites. In our tests that line put InSb itself at +0.47 mm/s, and not at zero. How well it ranks similar crystals hasn't been tested.", "Spin–orbit coupling is left out, which can move the gradients at and beside Sb. In our tests it moved some heavy elements' by next to nothing, and Bi's in Bi₂Se₃ by over half.", "Where the asymmetry is near 1, the signs and Vzz's axis say little."], "structure": {"cell": {"a": 10.059, "b": 15.064, "c": 3.924}, "sites": [["Zr", "4g", 0.0198, 0.2509, 0], ["Zr", "4g", 0.1689, 0.5071, 0], ["Sb", "4g", 0.1163, 0.0582, 0], ["Sb", "4g", 0.2714, 0.6978, 0], ["Sb", "4g", 0.3366, 0.3408, 0], ["Sb", "4g", 0.4883, 0.8976, 0]], "relaxed_in": "r²SCAN", "starting_structure": "a measured one from the Crystallography Open Database"}, "values": {"sites": {"Sb1": {"isomer_shift_mm_per_s": -0.84, "quadrupole_coupling_mm_per_s": 10.46, "Vzz_1e21_V_per_m2": -23.8, "asymmetry": 0.89, "Vzz_axis": "at 77° to its shortest bond (to Sb)"}, "Sb2": {"isomer_shift_mm_per_s": -0.48, "quadrupole_coupling_mm_per_s": 13.72, "Vzz_1e21_V_per_m2": -31.3, "asymmetry": 0.46, "Vzz_axis": "at 42° to its shortest bond (to Zr)"}, "Sb3": {"isomer_shift_mm_per_s": -0.8, "quadrupole_coupling_mm_per_s": -12.8, "Vzz_1e21_V_per_m2": 29.2, "asymmetry": 0.94, "Vzz_axis": "at 75° to its shortest bond (to Zr)"}, "Sb4": {"isomer_shift_mm_per_s": 0.93, "quadrupole_coupling_mm_per_s": -1.77, "Vzz_1e21_V_per_m2": 4.04, "asymmetry": 0.7, "Vzz_axis": "towards a neighbouring Sb"}}, "mean_isomer_shift_mm_per_s": -0.29}, "ground_state": {"method": "r²SCAN", "program": "dft", "energy_above_hull_meV_per_atom": 0, "magnetic_order": "none"}, "notes_on_the_results": {"notes": ["By Löwdin's projections, Sb1's valence shell holds 1.67 s and 3.38 p electrons, of which the p orbital along the axis of Vzz holds 1.29 electrons, and the two across it 1.05 each on average; Sb2's valence shell holds 1.62 s and 3.33 p electrons, of which the p orbital along the axis of Vzz holds 1.31 electrons, and the two across it 1.01 each on average; Sb3's valence shell holds 1.69 s and 3.42 p electrons, of which the p orbital along the axis of Vzz holds 0.99 electrons, and the two across it 1.21 each on average. These counts move charge from anions to cations, so they compare only between sites with like neighbours, and to about 0.03 electron. In our tests such counts followed large changes of a gradient, but not always those of about 10%. In a few test crystals an s electron was worth about −19 mm/s of shift, and a p electron +1."]}, "run_times": {"this_property": ["r²SCAN single point with electric field gradients, 2 runs (24 atoms): 31 s (330 k-points) and 32 s (168 k-points) on 16 vCPUs (AMD EPYC).", "r²SCAN single point (24 atoms, 168 k-points): 46 s on 16 vCPUs (AMD EPYC).", "Together these used 29 vCPU-minutes."]}}